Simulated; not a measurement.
{"formula": "ZnO", "space_group": "P3m1", "property": "dielectric response", "method": {"name": "r²SCAN perturbation theory, at 0 K", "program": "dft", "known_error": "In our tests against measurements, in r²SCAN, electronic permittivities of main-group and closed-shell compounds were typically 4% too high (65 crystals), and static ones under 20 were 4% off (85, mostly measured at room temperature)."}, "notes": ["In our tests on crystals that have gaps under 1.5 eV and no Pb or Bi, the electronic permittivity was up to 40% off.", "The indices and the reflectance, at normal incidence, hold well below the gap and above the vibrations, and the polarisability is by Clausius and Mossotti's relation. A single permittivity is a mean over directions, and the single index and the reflectance follow from the mean electronic permittivity. The principal indices are listed lowest first, and the birefringence is their spread.", "Tensors have x along a and y in the plane of a and b, and a Born tensor is that of the atom at its site's listed position, with a row for each direction of the field. An element's sites are numbered in the structure's order.", "The listed frequencies are harmonic, at Γ and transverse, with each degenerate set given once. Stability away from Γ wasn't calculated.", "The static permittivity is for a cell that keeps its shape, so it leaves out any part from a piezoelectric strain.", "The remaining notes are on the crystal's structure and ground state.", "The gap of an oxide of Zn, Cd, In or tetravalent Sn in r²SCAN is often half the real one."], "caution": "Some of these results are doubtful; see the notes after them.", "structure": {"cell": {"a": 3.229, "c": 15.686}, "sites": [["Zn", "1a", 0, 0, 0], ["Zn", "1a", 0, 0, 0.3334], ["Zn", "1a", 0, 0, 0.6665], ["Zn", "1b", "1/3", "2/3", 0.1669], ["Zn", "1b", "1/3", "2/3", 0.4999], ["Zn", "1c", "2/3", "1/3", 0.8334], ["O", "1a", 0, 0, 0.1261], ["O", "1a", 0, 0, 0.4592], ["O", "1a", 0, 0, 0.7927], ["O", "1b", "1/3", "2/3", 0.2927], ["O", "1b", "1/3", "2/3", 0.6258], ["O", "1c", "2/3", "1/3", 0.9592]], "relaxed_in": "r²SCAN", "starting_structure": "a calculated one from the Alexandria database"}, "values": {"static_permittivity": 9.16, "electronic_permittivity": 4.42, "ionic_permittivity": 4.74, "refractive_index": 2.1, "principal_refractive_indices": [2.099, 2.099, 2.109], "birefringence": 0.009, "reflectance_below_the_gap": 0.126, "electronic_polarisability_Å3_per_formula_unit": 3.0, "static_permittivity_tensor": [[8.98, 0, 0], [0, 8.98, 0], [0, 0, 9.51]], "electronic_permittivity_tensor": [[4.41, 0, 0], [0, 4.41, 0], [0, 0, 4.45]], "born_charges_e": [{"site": "Zn1", "mean": 2.11, "tensor": [[2.09, 0, 0], [0, 2.09, 0], [0, 0, 2.15]]}, {"site": "Zn2", "mean": 2.11, "tensor": [[2.09, 0, 0], [0, 2.09, 0], [0, 0, 2.14]]}, {"site": "Zn3", "mean": 2.11, "tensor": [[2.09, 0, 0], [0, 2.09, 0], [0, 0, 2.15]]}, {"site": "Zn4", "mean": 2.11, "tensor": [[2.11, 0, 0], [0, 2.11, 0], [0, 0, 2.09]]}, {"site": "Zn5", "mean": 2.11, "tensor": [[2.09, 0, 0], [0, 2.09, 0], [0, 0, 2.14]]}, {"site": "Zn6", "mean": 2.11, "tensor": [[2.11, 0, 0], [0, 2.11, 0], [0, 0, 2.09]]}, {"site": "O1", "mean": -2.11, "tensor": [[-2.1, 0, 0], [0, -2.1, 0], [0, 0, -2.14]]}, {"site": "O2", "mean": -2.11, "tensor": [[-2.09, 0, 0], [0, -2.09, 0], [0, 0, -2.15]]}, {"site": "O3", "mean": -2.11, "tensor": [[-2.1, 0, 0], [0, -2.1, 0], [0, 0, -2.14]]}, {"site": "O4", "mean": -2.11, "tensor": [[-2.09, 0, 0], [0, -2.09, 0], [0, 0, -2.15]]}, {"site": "O5", "mean": -2.1}, {"site": "O6", "mean": -2.1, "tensor": [[-2.11, 0, 0], [0, -2.11, 0], [0, 0, -2.1]]}], "infrared_active_frequencies_cm-1": [49, 50, 80, 81, 90, 132, 132, 227, 227, 261, 381, 395, 403, 405, 421, 422, 429, 547, 550, 552, 558, 560], "permittivity_that_each_adds": [0.0, 0.0, 0.0, 0.0, 0.0, 0.0, 0.0, 0.0, 0.0, 0.0, 1.68, 3.02, 0.0, 0.02, 0.0, 0.0, 0.0, 0.0, 0.0, 0.0, 0.0, 0.0], "other_optical_frequencies_cm-1": [], "highest_polar_longitudinal_frequency_cm-1": 564}, "measured": ["Measured on ZnO (wurtzite, P63mc): electronic permittivity 3.75.", "Measured on ZnO (P63mc): highest zone-centre phonon 552 cm⁻¹ (the silent B1 mode, at 10 K, by inelastic neutron scattering, on a single crystal).", "Measured on ZnO (P63mc): highest zone-centre phonon 551.7 cm⁻¹ (single crystal, 10 K, inelastic neutron scattering).", "Measured on ZnO (zincite, P63mc): refractive index 2.008 (at 589 nm).", "Measured on ZnO (P63mc): refractive index 2 (visible).", "Measured on ZnO (P63mc): refractive index 2.029 (at 589 nm).", "Measured on ZnO (hexagonal, P63mc): size of the birefringence 0.016 (at 589 nm).", "Measured on ZnO (zincite, P63mc): size of the birefringence 0.016 (at 589 nm, uniaxial positive).", "Measured on ZnO (P63mc): static permittivity 9.26.", "Measured on ZnO (P63mc): static permittivity 9 (300 K, bulk material).", "Measured on ZnO (P63mc): static permittivity 8.8 (longitudinal-mode transducer).", "Measured on ZnO (wurtzite, P63mc): zone-centre LO phonon 590 cm⁻¹ (single crystal, 298 K, E1, Raman scattering).", "Measured on ZnO (wurtzite, P63mc): zone-centre LO phonon 583 cm⁻¹ (E1 (E perpendicular to c)).", "Measured on ZnO (wurtzite, P63mc): zone-centre LO phonon 588 cm⁻¹ (298 K, E1, Raman)."], "ground_state": {"method": "r²SCAN", "program": "dft", "energy_above_hull_meV_per_atom": 0, "magnetic_order": "none"}, "notes_on_the_results": {"notes": ["The k-mesh may be coarse for the vibrations. It wasn't refined further, since a small error in their forces would change the static permittivity by under 4%.", "The least direct gap is only 1.20 eV in r²SCAN, whose gaps are usually too narrow, so the electronic permittivity and the figures that grow with it may be too large. In our tests r²SCAN's ε∞ was 7% above measurement in GaAs, but 29% in Cu₂O, whose band edge has d states.", "Of the 4.74 that the ions add to the mean permittivity, 3.02 comes from the vibration at 395 cm⁻¹ (kinetic energy 80% O and 20% Zn) and 1.68 from that at 381 cm⁻¹ (80% O and 20% Zn). The polar vibrations' mean frequency, weighted by what each adds and taken over inverse squares, is 390 cm⁻¹.", "The lowest optical vibration's kinetic energy is 82% Zn and 18% O, and the highest one's 84% O and 16% Zn."]}, "run_times": {"this_property": ["r²SCAN DFPT Γ-point phonons, permittivity and Born charges with their ground state (12 atoms, 200 k-points, 675-point k-mesh for the density and further k-points of its own for the field's response): 2.8 min on 16 vCPUs (Intel Xeon)."]}}